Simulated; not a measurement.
{"series": "Al in place of Si at the grain boundaries of CoSi (B20)", "what_changes": "the boundary", "about": "These values are gathered from the members' own records, and the series may have further members that aren't given here. A pair of members is compared in the methods that have both. The methods disagree on it if two put it in opposite orders, each by more than any stated margin, and it's otherwise too close to tell if one is within that margin. Signs are counted likewise. A percentage is null where the mean size is within the margin. Agreement between methods doesn't show that they're right.", "quantities": [{"quantity": "segregation energy, in eV: the guest's lowest form at the boundary less its lowest in the bulk, so negative where it's bound", "methods_and_checks": ["A guest is kept to its named sort of site, in the bulk too, though it may prefer another. In our tests on 6 cases in conducting compounds, twice the area moved the lowest segregation energy by 0.03 eV on average (3% of the mean size, and at most 0.05 eV), and the change in the work of separation by 0.02 eV on average (2% of the mean size, and at most 0.03 eV). Harder searches on other potentials found a form over 0.05 eV lower, in the bulk or at the boundary, in 1 of 20 random cases, and on the faces in 1 of 20. The wider cells were of NiAl, RuAl and TiN, the searches were in those, ZrN and TaN, and neither had a silicide or an antisite. Too few measurements could be compared to pass or fail our segregation energies in conducting compounds. Against the only one, a loosely measured free energy in NiAl, r²SCAN bound the guest too strongly, by 438% of the measured size."], "members": [{"member": "Σ5 (210) twin boundary"}, {"member": "Σ3 (112) twin boundary"}, {"member": "Σ3 (111) twin boundary"}]}, {"quantity": "change in the ideal work of separation, in eV for each guest, when the boundary is parted into two free faces, with the guest in its lowest form on or just under either face", "methods_and_checks": ["A guest is kept to its named sort of site, in the bulk too, though it may prefer another. In our tests on 6 cases in conducting compounds, twice the area moved the lowest segregation energy by 0.03 eV on average (3% of the mean size, and at most 0.05 eV), and the change in the work of separation by 0.02 eV on average (2% of the mean size, and at most 0.03 eV). Harder searches on other potentials found a form over 0.05 eV lower, in the bulk or at the boundary, in 1 of 20 random cases, and on the faces in 1 of 20. The wider cells were of NiAl, RuAl and TiN, the searches were in those, ZrN and TaN, and neither had a silicide or an antisite. Too few measurements could be compared to pass or fail our changes to cohesion in conducting compounds. r²SCAN had the right sign for 0 of 2 guests that mechanical tests find to strengthen NiAl's boundaries, or for 2 of 2 with the guest left where the cut finds it. No other compound was checked."], "members": [{"member": "Σ5 (210) twin boundary"}, {"member": "Σ3 (112) twin boundary"}, {"member": "Σ3 (111) twin boundary"}]}]}